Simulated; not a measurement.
{"fragment": "Al(C2H5)3F", "formula": "AlC6H15F", "face": "D0₂₃-ZrAl₃(110)", "about": "Part of a network of reactions for the thermal atomic layer deposition of ZrAl3 on itself. The slab was cut from the crystal at rev-vdW-DF2's lattice (a = 4.007, c = 17.296 Å), and is 8.6 Å thick, with its lowest 57% of atoms held and Al outermost. In rev-vdW-DF2 it had the lowest surface energy of 26 endings of 5 low-index faces that aren't polar, each in its smallest cell, at chemical potentials midway between those of the film's equilibria with its two neighbouring solids. In rev-vdW-DF2's tests of this slab with Cl, CO and an adatom, a finer k-mesh than the energies' moved an energy of adsorption by up to 0.03 eV (1.9%), a wider cell (where the site was the same) by 0.01 eV (0.7%), and more held layers by 0.05 eV (3.6%), where the percentages are of those energies' mean size. The film is taken to be this form of the crystal, though it may grow in another, or be amorphous.", "method": "Plane-wave PAW DFT. rev-vdW-DF2 made the structures and vibrations, from starts that learned potentials proposed, and r²SCAN+rVV10, optB88-vdW and RPBE are single points on those structures. optB88-vdW is close kin to rev-vdW-DF2, so their agreement shows little, and RPBE has no dispersion, so it binds large fragments too weakly. A star marks what is adsorbed. Each fragment is alone in its cell on a clean face, where a film that grows is crowded and rough. Energies are electronic, with no zero-point energy unless they say so. The slab is Al66Zr18, with its lowest 48 atoms held, in a cell of 1.47 nm² by 27.5 Å, with a dipole correction. Its k-mesh is 2×2 shifted for structures and 3×3 shifted for energies, which are extrapolated from a Gaussian smearing of 0.2 eV. Each energy had a search for lower electronic states. rev-vdW-DF2's also tested for a magnet, and the other methods have spin only where it found one. Free molecules and solids were relaxed in rev-vdW-DF2 too, in cells and meshes of their own, and each method has one cutoff for them and the slab. Atoms count as bonded within 1.22 times the sum of their covalent radii plus 0.1 Å, and hollows of different stacking aren't told apart. Wavenumbers are with the slab held still, so by the reduced mass the stretch of a bond to one of its atoms is too low, by up to about half where that atom is much the lighter.", "search": "The learned potential PET-MAD relaxed 112 starts, which were made by docking it at random sites. It then tried 96 changes to the lowest. Another learned potential relaxed 144 more starts. DFT relaxed 5 of the proposed structures.", "known_errors": ["Against 9 binding energies of H, O and small molecules on Ru, Rh and Ir, derived from measurements, the mean absolute error was 0.33 eV (29% of the mean size) in rev-vdW-DF2, 0.49 (43%) in r²SCAN+rVV10, 0.33 (29%) in optB88-vdW and 0.29 (25%) in RPBE. In rev-vdW-DF2, all of them were too strong. RPBE's error is mostly that of NH₃ and two alkanes, which it binds too weakly or not at all. In rev-vdW-DF2, 7 differences between them of over 0.2 eV (0.61 on average) were 25% off, and 100% had the right sign. So rev-vdW-DF2 missed our pass mark (0.2 eV and 25%, with differences under 50% off and 85% right in sign). Trends between faces are barely tested. No measured case had a halogen, a precursor or a large ligand, or was on Mo or a compound.", "In all 26 whole reactions that were checked against tabulated enthalpies (of metal halides, carbonyls and RuO₄), all four methods put the way from the gaseous precursor to the film too far uphill, by a mean 1.6 to 1.9 eV a molecule (47% to 57% of the mean size). Their spread doesn't show this error, and how it's shared among the steps is unknown.", "A random 75 early fragments were searched again, about three times as hard and from another seed. In rev-vdW-DF2 that found a state over 0.1 eV lower (3% of a mean formation energy) in 6 of them, by at most 0.8 eV. The larger ones among them had had about 50 to 65 starts on PET-MAD, where later ones have 112."], "first_starts_that_became_something_else_on_PET-MAD": {"Al(C2H5)2F* + C2H5*": 30, "Al(C2H5)F* + 2 C2H5*": 2, "Al(C2H5)3* + F*": 1}, "formation_energy_eV": {"reaction": "Al(solid) + 6 CH4(g) + HF(g) → Al(C2H5)3F* + 5 H2(g)", "rev-vdW-DF2": 1.18, "r²SCAN+rVV10": 1.43, "optB88-vdW": 0.73, "RPBE": 2.98, "range": "2.25 eV, 142% of their mean size (0.70 eV without RPBE)", "signs": "agree"}, "in_rev-vdW-DF2": {"bonded": "C to 1 Al; F to 1 Al", "bonds_to_the_slab_Å": {"C16–Al(s)": [2.45], "F23–Al(s)": [1.82]}, "own_bonds_Å": {"Al1–C2": 1.98, "C2–C5": 1.54, "Al1–C9": 1.98, "C9–C12": 1.54, "Al1–C16": 2.05, "C16–C19": 1.52, "Al1–F23": 1.88}, "bader_charge_e": -0.98, "bader_charges_e": {"Al1": 2.32, "C2": -0.64, "C5": 0.03, "C9": -0.64, "C12": 0.03, "C16": -0.67, "C19": 0.03, "F23": -0.95}, "work_function_eV": {"clean": 4.21, "with_it": 4.38}, "largest_move_of_a_slab_atom_Å": 0.16, "poses_and_their_eV_above_it_on_the_structures_mesh": [["C to 1 Al; F to 1 Al", 0.0], ["C to 1 Al; F to 1 Al", 0.07], ["C to 1 Al; F to 1 Al", 0.11]], "structure_Å": "Al1 0.00 0.00 3.53; C2 -0.97 1.52 4.34; H3 -1.45 1.20 5.28; H4 -0.24 2.30 4.64; C5 -2.02 2.15 3.41; H6 -2.54 3.01 3.86; H7 -1.57 2.51 2.47; H8 -2.80 1.42 3.12; C9 1.54 -0.94 4.33; H10 2.31 -0.20 4.63; H11 1.24 -1.43 5.27; C12 2.18 -1.99 3.39; H13 3.05 -2.49 3.84; H14 1.46 -2.78 3.12; H15 2.52 -1.53 2.45; C16 -1.23 -1.25 2.48; H17 -0.43 -1.76 1.90; H18 -1.76 -0.45 1.91; C19 -2.18 -2.21 3.17; H20 -2.89 -1.67 3.81; H21 -1.62 -2.91 3.81; H22 -2.79 -2.83 2.48; F23 0.69 0.71 1.93; Al(s) -1.40 -1.41 0.04; Al(s) 0.74 0.77 0.12"}, "run_times": ["a search for a fragment's poses with the learned potential PET-MAD (107 atoms): 1,452 s on 16 vCPUs (Intel Xeon).", "relaxations with a learned potential, and not DFT (107 atoms): 28 s on one shared H100.", "rev-vdW-DF2 relaxation of a slab, 6 runs (84 to 107 atoms): 34 to 870 s each on 16 vCPUs (AMD EPYC, Intel Xeon).", "rev-vdW-DF2 single point on a slab, with a search for lower electronic states, 3 runs (84 to 107 atoms): 20 to 343 s each on 16 vCPUs (AMD EPYC).", "r²SCAN+rVV10 single point on a slab, with a search for lower electronic states, 2 runs (84 to 107 atoms): 112 to 160 s each on 16 vCPUs (AMD EPYC).", "optB88-vdW single point on a slab, with a search for lower electronic states, 2 runs (84 to 107 atoms): 45 to 71 s each on 16 vCPUs (AMD EPYC).", "RPBE single point on a slab, with a search for lower electronic states, 2 runs (84 to 107 atoms): 30 to 31 s each on 16 vCPUs (AMD EPYC).", "rev-vdW-DF2 force constants of an adsorbate by finite differences in the DFT code, 4 runs (107 atoms): 490 to 833 s each on 16 vCPUs (AMD EPYC, Intel Xeon)."]}